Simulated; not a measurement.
{"formula": "Ag2In2Se3S", "space_group": "C2", "property": "point defect", "of": {"defect": "Se vacancy", "site": ["Se", "4c", 0.2403, 0.2386, 0.2365]}, "method": {"name": "HSE06 supercell at one k-point, with the atoms held where r²SCAN+rVV10 left them after a search in PBEsol, and corrected for its size", "program": "VASP 6.6.1, with our DFT code for the band gap and the permittivities, and pydefect 0.10.1 for the correction", "known_error": "Seven anion vacancies' levels were 0.5 eV from measured ones on average."}, "notes": ["Charges from +2 to −2 were calculated, in a supercell of 48 atoms whose images lie 11.3 Å apart. There, at one mean-value k-point, away from Γ, VASP relaxed 14 defect structures with PBEsol, and then, with r²SCAN+rVV10, the best at each charge that the defect held. A relaxation stops, often at its first step in the second functional, once it is predicted to gain under 4 meV more in the first or 8 meV in the second, and that gain is counted. One that runs out of steps may have up to 50 meV left. The size correction (after Kumagai and Oba) uses a static permittivity of 10.5 to 11.5 by axis. Of two sites it is on the one that is lowest at a charge of +2, by 0.15 eV in PBEsol. Its other charges were started only there, and on another site its levels may differ.", "Only the nearest neighbours are listed, so longer bonds may be left out.", "The remaining notes are on the crystal's structure and ground state.", "r²SCAN+rVV10 puts Cu's and Ag's filled d levels too high, so such a compound's gap is typically 0.6 to 1.1 eV too narrow, and can close."], "values": {"host_band_gap_eV": 1.17, "stable_charges": [2, 0], "transition_levels": [{"charges": "+2/0", "above_valence_band_eV": 0.33, "below_conduction_band_eV": 0.83}]}, "structure": {"cell": {"a": 13.032, "b": 6.131, "c": 5.966, "beta": 117.44}, "sites": [["Ag", "4c", 0.1118, 0, 0.8065], ["In", "4c", 0.1266, 0.5084, 0.3721], ["Se", "2a", 0, 0.7637, 0], ["Se", "4c", 0.2403, 0.2386, 0.2365], ["S", "2b", 0, 0.292, 0.5]], "relaxed_in": "r²SCAN+rVV10", "starting_structure": "a calculated one, made by putting other elements into a structure from the Materials Project or the Crystallography Open Database and relaxing it with the learned potential PET-OMat"}, "ground_state": {"method": "r²SCAN+rVV10", "program": "our DFT code", "energy_above_hull_meV_per_atom": 2, "magnetic_order": "none"}, "notes_on_the_results": {"notes": ["VASP then ran HSE06 on four of the defect's structures and on the perfect cell, with the atoms held. Those are the states that were stable in r²SCAN or might become so, and the hybrid hasn't tested any other charge. The valence-band top is the perfect cell's highest level, moved by r²SCAN's step from its k-point to the true top, and the gap of 1.2 eV is HSE06's by our DFT code.", "As the Fermi level rises through the gap, the defect's charge goes from +2 to 0. (+2/0) lies 0.33 eV above the valence-band top and 0.83 eV below the conduction-band bottom. It takes more than one electron at once (negative U), and there the charge +1 lies at most 0.33 eV higher (as 0 with a free hole). No negative state was found to be stable in the gap (though the crossing (0/−1) lies only 0.19 eV inside the conduction band).", "Counting from the valence-band top, the study from r²SCAN+rVV10's energies, in the same gap, has (+2/0) at 0.12 eV.", "At a charge of +2, one In atom nearby moves 1.0 Å away from the site, and then has 1 S at 2.44 Å and 2 Se at 2.53 Å, while one other In atom moves 0.8 Å away from the site. At a charge of 0, one Ag atom nearby moves 1.2 Å towards the site, and then has 1 S at 2.62 Å, 2 Se at 2.81 to 2.91 Å, 1 Ag at 2.84 Å and 2 In at 3.02 to 3.10 Å, while one other Ag atom moves 0.8 Å towards the site."]}, "run_times": {"this_property": ["Our DFT code, r²SCAN single point, 2 runs (8 atoms): 6 s (50 k-points) and 24 s (200 k-points) on 4 vCPUs (AMD EPYC).", "Our DFT code, r²SCAN single point with band energies (8 atoms, 135 k-points, bands at 179 k-points): 15 s on 16 vCPUs (AMD EPYC).", "Our DFT code, r²SCAN single point with band energies, 2 runs (8 atoms): 18 s (135 k-points, bands at 5 k-points) and 23 s (5×5×5 k-mesh, bands at 4 k-points) on 4 vCPUs (AMD EPYC).", "Our DFT code, HSE06 single point (8 atoms, 75 k-points): 78 s on 16 vCPUs (AMD EPYC).", "Our DFT code, r²SCAN DFPT Γ-point phonons, permittivity and Born charges with their ground state (8 atoms, 200 k-points, further k-points of its own for the field's response): 2.3 min on 16 vCPUs (AMD EPYC).", "pydefect, finite-size charge corrections, 20 runs: 2 to 3 s each on 4 vCPUs (AMD EPYC), summing to 50 s.", "Its runs, timed or not, include those on the perfect crystal, and the semilocal search for the defect's structures."]}}